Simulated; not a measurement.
{"material": "HfO2 with Sc on 6.25% of the cation sites and Mo on 3.12% of the cation sites, stress-free", "wanted": "its permittivity, stiffness and piezoelectric constants", "series": ["Fluorite oxides with 2 Sc on cation sites and 1 Mo on cation sites, in a cell of 32 formula units, stress-free: the host changes", "HfO2 with 2 X on cation sites and 1 Mo on cation sites, in a cell of 32 formula units, stress-free: the element X changes", "HfO2 with 2n Sc on cation sites and n Mo on cation sites, in a cell of 32 formula units, stress-free: the number n changes"], "method": "Plane-wave PAW DFT in our DFT code, at 0 K, in a neutral periodic cell of 32 formula units, Hf29Sc2MoO64, with a smooth cutoff centred at 570 eV (510 in HSE06). Structures were searched with the learned potential PET-MAD, and relaxed on the forces of r²SCAN+rVV10. The cations are in one fixed quasi-random arrangement. The search for the tetragonal phase leans against forms in which Hf and Zr lose their eighth bond, so such a form can lie lower. The cell's edges are relaxed and its angles held, but for the monoclinic one. Values in r²SCAN, PBEsol, LDA and HSE06 are each relaxed again in that functional, on its own lattice. Gaps are between the last filled and the first empty level on four k-points that include Γ, after a search for lower electronic states. Optical permittivities and Born charges are by perturbation theory, on k-points that our DFT code refines. The ions' harmonic response, the stiffness and the Berry phases are by finite differences on the k-point (¼, ¼, ¼), and in HSE06 on those four points.", "definitions": "Permittivities are relative and at fixed strain, stiffnesses are at fixed field, and piezoelectric constants are the proper ones. All are those of one domain, with no part from moving walls, hopping defects or a change of phase. Axes 1, 2 and 3 are x, y and z, which lie along or near each cell's a, b and c. In the polar phase a is the long axis, and c points along the polarisation as counted from the fluorite structure. The tetragonal phase has a cell like the fluorite's, and its fourfold axis is that of its largest shift, which is usually a. d33f is along c, with the plane across it clamped. A mean is a third of the trace. The effective polar frequency is that at which one vibration with all the Born charges' strength would give the ions' part of the permittivity. The shifts are means along axis 3, for a field or a strain along it, and linearity is tested only there. Coordinations are Hoppe's effective ones.", "known_errors": ["Mean errors of r²SCAN+rVV10 against measurements at room temperature, with marks that were set beforehand: monoclinic and polar fluorites' static permittivity, 17% on 4 values (mark 25%); bulk yttria-stabilised zirconia's static permittivity, 21% on 4 values (mark 20%) and 44% on 1 change with doping, which misses; doped tetragonal and cubic films' static permittivity, 41% on 6 values (mark 25%), which misses; yttria-stabilised zirconia's optical permittivity, 9% on 1 value (mark 10%).", "For HfO2 and its alloys alone, the sizes were off by these amounts: static permittivity −31 to +145% (8 values).", "For ZrO2 and its alloys alone, the sizes were off by these amounts: static permittivity −11 to +27% (6 values); optical permittivity +9% (1 value).", "Laboratories differ by up to about half on these permittivities. Stiffnesses, piezoelectric constants, strained films and uncompensated vacancies weren't checked against measurements.", "Against denser k-meshes, in one or two doped cells, the semilocal permittivities, stiffnesses and e33 moved by 0.2% at most, and the shears' e by under 2%, but the one k-point splits tetragonal HfO2's two equal principal values by up to 6%.", "In 16 polar cells VASP, along our DFT code's patterns of shifts, differed on average by 2.9% in the ions' part of ε33, 3.7% in e33 and 0.6% in C33.", "In 3 doped hafnias, the standard deviation between two or three quasi-random arrangements was 0 to 2% in the monoclinic phase's mean static permittivity, 1 to 5% in the polar one's, 18 to 39% in the tetragonal one's and 7 to 43% in e33.", "In 5 doped zirconias, the standard deviation between two or three quasi-random arrangements was 0 to 1% in the monoclinic phase's mean static permittivity, 1 to 10% in the polar one's, 2 to 7% in the tetragonal one's and 3 to 32% in e33."], "doubts": ["Some of these results are doubtful; see the notes after them."], "phases": {"polar orthorhombic (Pca2₁)": {"mean_static_permittivity": {"r²SCAN+rVV10": 22.1, "r²SCAN": 23.0, "PBEsol": 23.6, "LDA": 22.2, "HSE06": 22.4}, "static_permittivity_11_22_33": {"r²SCAN+rVV10": [19.4, 24.0, 23.1], "r²SCAN": [19.8, 25.1, 24.2], "PBEsol": [20.7, 26.0, 24.2], "LDA": [19.8, 24.5, 22.4], "HSE06": [18.9, 24.2, 24.1]}, "mean_optical_permittivity": {"r²SCAN+rVV10": 4.87, "r²SCAN": 4.84, "PBEsol": 5.3, "LDA": 5.34, "HSE06": 4.5}, "e33_C_per_m2": {"r²SCAN+rVV10": -1.49, "r²SCAN": -1.44, "PBEsol": -1.44, "LDA": -1.53, "HSE06": -1.57}, "e31_C_per_m2": {"r²SCAN+rVV10": -1.98, "r²SCAN": -2.38, "PBEsol": -1.96, "LDA": -1.55, "HSE06": -2.65}, "e32_C_per_m2": {"r²SCAN+rVV10": -1.63, "r²SCAN": -1.7, "PBEsol": -1.59, "LDA": -1.48, "HSE06": -1.77}, "e15_C_per_m2": {"r²SCAN+rVV10": -0.3, "r²SCAN": -0.37, "PBEsol": -0.3, "LDA": -0.21, "HSE06": -0.42}, "e24_C_per_m2": {"r²SCAN+rVV10": 0.66, "r²SCAN": 0.64, "PBEsol": 0.7, "LDA": 0.73, "HSE06": 0.53}, "d33_pm_per_V": {"r²SCAN+rVV10": -2.1, "r²SCAN": -1.7, "PBEsol": -2.0, "LDA": -2.5, "HSE06": -1.9}, "d31_pm_per_V": {"r²SCAN+rVV10": -3.9, "r²SCAN": -5.7, "PBEsol": -4.1, "LDA": -2.3, "HSE06": -7.1}, "d32_pm_per_V": {"r²SCAN+rVV10": -2.0, "r²SCAN": -1.9, "PBEsol": -2.0, "LDA": -1.9, "HSE06": -1.8}, "d15_pm_per_V": {"r²SCAN+rVV10": -3.2, "r²SCAN": -4.3, "PBEsol": -3.4, "LDA": -2.2, "HSE06": -5.2}, "d24_pm_per_V": {"r²SCAN+rVV10": 7.0, "r²SCAN": 6.9, "PBEsol": 8.0, "LDA": 7.9, "HSE06": 5.6}, "d33f_pm_per_V": {"r²SCAN+rVV10": -3.77, "r²SCAN": -3.65, "PBEsol": -3.82, "LDA": -3.88, "HSE06": -3.96}, "C11_C22_C33_GPa": {"r²SCAN+rVV10": [381, 403, 396], "r²SCAN": [348, 399, 396], "PBEsol": [362, 384, 378], "LDA": [409, 406, 393], "HSE06": [325, 400, 398]}, "C23_C13_C12_GPa": {"r²SCAN+rVV10": [129, 108, 143], "r²SCAN": [126, 96, 128], "PBEsol": [125, 107, 139], "LDA": [136, 126, 162], "HSE06": [122, 85, 118]}, "C44_C55_C66_GPa": {"r²SCAN+rVV10": [95, 94, 135], "r²SCAN": [93, 86, 129], "PBEsol": [88, 86, 127], "LDA": [93, 97, 138], "HSE06": [95, 82, 126]}, "Hill_bulk_and_shear_moduli_GPa": {"r²SCAN+rVV10": [215, 116], "r²SCAN": [204, 112], "PBEsol": [207, 108], "LDA": [228, 116], "HSE06": [195, 111]}, "gap_eV": {"r²SCAN+rVV10": 2.13, "r²SCAN": 2.16, "PBEsol": 1.87, "LDA": 1.85, "HSE06": 3.37}, "lattice_constants_A": {"r²SCAN+rVV10": [5.229, 5.008, 5.039], "r²SCAN": [5.247, 5.021, 5.055], "PBEsol": [5.226, 5.008, 5.037], "LDA": [5.177, 4.967, 4.992], "HSE06": [5.249, 5.024, 5.057]}, "what_explains_them_in_r²SCAN+rVV10": {"volume_per_cation_site_A3": 33.0, "density_g_per_cm3": 10.043, "by_element": {"Sc": {"coordination": 6.5, "bond_A": 2.147, "bader_charge_e": 2.13, "mean_born_charge_e": 4.05, "shift_against_O_pm_per_MV_per_cm": 0.84, "shift_against_O_pm_per_percent_of_strain": -1.3}, "Hf": {"coordination": 6.7, "bond_A": 2.129, "bader_charge_e": 2.73, "mean_born_charge_e": 5.23, "shift_against_O_pm_per_MV_per_cm": 0.72, "shift_against_O_pm_per_percent_of_strain": -1.04}, "Mo": {"coordination": 6.0, "bond_A": 1.957, "bader_charge_e": 2.86, "mean_born_charge_e": 6.31, "shift_against_O_pm_per_MV_per_cm": 0.8, "shift_against_O_pm_per_percent_of_strain": -1.13}, "O": {"coordination": 3.4, "bond_A": 2.119, "bader_charge_e": -1.35, "mean_born_charge_e": -2.59}}, "largest_shear_stress_that_the_held_shape_leaves_GPa": 0.6, "anions'_mean_polar_shift_A": 0.282, "effective_polar_frequency_per_cm": 307, "ions'_part_of_the_permittivity_33": {"linear": 18.3, "between fields of ±1 MV/cm": 18.3}, "with_the_ions_clamped": {"e33_C_per_m2": 0.62, "C33_GPa": 452}, "ions'_part_of_e33_C_per_m2": {"linear": -2.12, "between strains of ±0.5%": -2.12}}}, "tetragonal (P4₂/nmc)": {"mean_static_permittivity": {"r²SCAN+rVV10": 57.6, "r²SCAN": 46.6, "PBEsol": 62.4, "LDA": 47.3, "HSE06": 41.4}, "static_permittivity's_principal_values": {"r²SCAN+rVV10": [18.4, 75.9, 78.7], "r²SCAN": [18.8, 56.3, 64.7], "PBEsol": [19.7, 79.8, 87.6], "LDA": [19.9, 59.0, 63.1], "HSE06": [19.2, 50.4, 54.7]}, "mean_optical_permittivity": {"r²SCAN+rVV10": 4.84, "r²SCAN": 4.79, "PBEsol": 5.27, "LDA": 5.32, "HSE06": 4.48}, "Hill_bulk_and_shear_moduli_GPa": {"r²SCAN+rVV10": [195, 52]}, "gap_eV": {"r²SCAN+rVV10": 2.6, "r²SCAN": 2.56, "PBEsol": 2.31, "LDA": 2.27, "HSE06": 3.81}, "lattice_constants_A": {"r²SCAN+rVV10": [5.171, 5.05, 5.046], "r²SCAN": [5.2, 5.063, 5.065], "PBEsol": [5.162, 5.048, 5.044], "LDA": [5.094, 5.005, 5.002], "HSE06": [5.191, 5.064, 5.068]}, "share_of_Hf_and_Zr_with_eight_bonds_of_those_that_vacancies_allow": {"r²SCAN+rVV10": 1.0, "r²SCAN": 0.69, "PBEsol": 0.97, "LDA": 1.0, "HSE06": 0.69}, "what_explains_them_in_r²SCAN+rVV10": {"volume_per_cation_site_A3": 32.94, "density_g_per_cm3": 10.06, "by_element": {"Sc": {"coordination": 6.4, "bond_A": 2.157, "bader_charge_e": 2.14, "mean_born_charge_e": 4.03, "shift_against_O_pm_per_MV_per_cm": 4.72}, "Hf": {"coordination": 6.6, "bond_A": 2.136, "bader_charge_e": 2.74, "mean_born_charge_e": 5.29, "shift_against_O_pm_per_MV_per_cm": 3.16}, "Mo": {"coordination": 4.0, "bond_A": 1.802, "bader_charge_e": 2.81, "mean_born_charge_e": 5.83, "shift_against_O_pm_per_MV_per_cm": 0.37}, "O": {"coordination": 3.2, "bond_A": 2.117, "bader_charge_e": -1.35, "mean_born_charge_e": -2.62}}, "largest_shear_stress_that_the_held_shape_leaves_GPa": 0.3, "anions'_mean_tetragonal_shift_along_a_b_c_A": [0.26, 0.04, 0.03], "effective_polar_frequency_per_cm": 175, "ions'_part_of_the_permittivity_33": {"linear": 71.9, "between fields of ±1 MV/cm": 76.5}}}, "monoclinic (P2₁/c)": {"mean_static_permittivity": {"r²SCAN+rVV10": 18.1, "r²SCAN": 18.4, "PBEsol": 19.1, "LDA": 18.2, "HSE06": 17.8}, "static_permittivity's_principal_values": {"r²SCAN+rVV10": [14.5, 18.9, 20.8], "r²SCAN": [14.9, 19.1, 21.3], "PBEsol": [15.4, 19.7, 22.1], "LDA": [14.7, 18.9, 21.1], "HSE06": [14.6, 18.3, 20.5]}, "mean_optical_permittivity": {"r²SCAN+rVV10": 4.72, "r²SCAN": 4.68, "PBEsol": 5.12, "LDA": 5.16, "HSE06": 4.35}, "Hill_bulk_and_shear_moduli_GPa": {"r²SCAN+rVV10": [183, 101]}, "gap_eV": {"r²SCAN+rVV10": 2.02, "r²SCAN": 2.01, "PBEsol": 1.74, "LDA": 1.74, "HSE06": 3.19}, "lattice_constants_A": {"r²SCAN+rVV10": [5.254, 5.081, 5.176], "r²SCAN": [5.292, 5.106, 5.173], "PBEsol": [5.265, 5.088, 5.169], "LDA": [5.207, 5.04, 5.133], "HSE06": [5.301, 5.118, 5.164]}, "what_explains_them_in_r²SCAN+rVV10": {"angles_deg": [90.0, 90.0, 99.3], "volume_per_cation_site_A3": 34.1, "density_g_per_cm3": 9.719, "by_element": {"Sc": {"coordination": 6.4, "bond_A": 2.141, "bader_charge_e": 2.12, "mean_born_charge_e": 3.96, "shift_against_O_pm_per_MV_per_cm": 0.55}, "Hf": {"coordination": 6.7, "bond_A": 2.124, "bader_charge_e": 2.72, "mean_born_charge_e": 5.17, "shift_against_O_pm_per_MV_per_cm": 0.51}, "Mo": {"coordination": 6.0, "bond_A": 1.955, "bader_charge_e": 2.85, "mean_born_charge_e": 6.24, "shift_against_O_pm_per_MV_per_cm": 0.52}, "O": {"coordination": 3.4, "bond_A": 2.118, "bader_charge_e": -1.34, "mean_born_charge_e": -2.56}}, "largest_shear_stress_that_the_held_shape_leaves_GPa": 0.4, "effective_polar_frequency_per_cm": 344, "ions'_part_of_the_permittivity_33": {"linear": 14.0, "between fields of ±1 MV/cm": 14.0}}}}, "changes": {"from": "HfO2, stress-free", "the polar phase's mean static permittivity": {"r²SCAN+rVV10": 1.2, "r²SCAN": 1.4, "PBEsol": 1.3, "LDA": 1.1, "HSE06": 1.6, "methods_agree_on_the_sign": "yes"}, "the polar phase's e33, in C/m²": {"r²SCAN+rVV10": -0.09, "r²SCAN": -0.17, "PBEsol": -0.1, "LDA": -0.06, "HSE06": -0.27, "methods_agree_on_the_sign": "yes"}, "the polar phase's d33 with its plane clamped, in pm/V": {"r²SCAN+rVV10": -0.35, "r²SCAN": -0.55, "PBEsol": -0.4, "LDA": -0.24, "HSE06": -0.85, "methods_agree_on_the_sign": "yes"}, "the tetragonal phase's mean static permittivity": {"r²SCAN+rVV10": -22.0, "r²SCAN": -75.5, "PBEsol": -23.0, "LDA": -8.9, "HSE06": -39.9, "methods_agree_on_the_sign": "yes"}, "the monoclinic phase's mean static permittivity": {"r²SCAN+rVV10": 0.8, "r²SCAN": 0.8, "PBEsol": 0.9, "LDA": 0.7, "HSE06": 0.8, "methods_agree_on_the_sign": "yes"}}, "r²SCAN+rVV10_structure_of_the_polar_phase": {"cell_A": [[10.459, 0.0, 0.0], [0.0, 10.017, 0.0], [0.0, 0.0, 10.078]], "fractional_positions": {"Sc": "0.9843 0.9919 0.0000; 0.4802 0.4970 0.4941", "Hf": "0.9830 0.9904 0.5010; 0.0171 0.7602 0.7509; 0.0151 0.7608 0.2506; 0.9846 0.4913 0.0003; 0.9869 0.4904 0.4998; 0.0192 0.2538 0.7471; 0.0178 0.2564 0.2477; 0.7678 0.9892 0.7526; 0.7677 0.9920 0.2506; 0.7378 0.7623 0.0079; 0.7312 0.7585 0.5005; 0.7656 0.4905 0.2508; 0.7303 0.2536 0.0032; 0.7366 0.2584 0.4981; 0.4844 0.9897 0.9983; 0.4840 0.9948 0.4990; 0.5107 0.7585 0.7429; 0.5156 0.7592 0.2500; 0.4821 0.4923 0.0023; 0.5152 0.2587 0.7504; 0.5155 0.2624 0.2541; 0.2650 0.9903 0.7509; 0.2656 0.9910 0.2484; 0.2318 0.7602 0.9997; 0.2329 0.7581 0.4986; 0.2691 0.4904 0.7483; 0.2663 0.4915 0.2499; 0.2320 0.2573 0.0011; 0.2378 0.2605 0.4994", "Mo": "0.7671 0.4883 0.7515", "O": "0.8660 0.8466 0.8734; 0.8814 0.8530 0.6253; 0.8672 0.8557 0.3769; 0.8790 0.8517 0.1279; 0.9301 0.5800 0.8088; 0.8116 0.5837 0.5818; 0.9309 0.5911 0.3237; 0.8161 0.5879 0.0676; 0.8546 0.3620 0.8676; 0.8862 0.3572 0.6267; 0.8687 0.3549 0.3743; 0.8829 0.3538 0.1209; 0.9315 0.0909 0.8175; 0.8161 0.0893 0.5709; 0.9336 0.0902 0.3219; 0.8151 0.0893 0.0720; 0.6179 0.8809 0.8739; 0.6329 0.8976 0.6251; 0.6175 0.8947 0.3761; 0.6320 0.8979 0.1254; 0.6919 0.6388 0.8104; 0.5665 0.6636 0.5681; 0.6845 0.6612 0.3183; 0.5688 0.6610 0.0669; 0.6198 0.3994 0.8734; 0.6506 0.3954 0.6367; 0.6196 0.3959 0.3796; 0.6313 0.3946 0.1263; 0.6807 0.1563 0.8239; 0.5664 0.1662 0.5682; 0.6836 0.1612 0.3195; 0.5634 0.1616 0.0691; 0.3658 0.8539 0.8735; 0.3824 0.8569 0.6241; 0.3667 0.8557 0.3746; 0.3842 0.8541 0.1234; 0.4367 0.5904 0.8205; 0.3147 0.5935 0.5730; 0.4319 0.5908 0.3125; 0.3150 0.5890 0.0666; 0.3685 0.3546 0.8759; 0.3864 0.3556 0.6255; 0.3665 0.3555 0.3736; 0.3814 0.3538 0.1254; 0.4359 0.0870 0.8164; 0.3159 0.0892 0.5683; 0.4347 0.0899 0.3187; 0.3168 0.0866 0.0657; 0.1180 0.8944 0.8743; 0.1317 0.8939 0.6256; 0.1162 0.8967 0.3756; 0.1346 0.8905 0.1277; 0.1796 0.6562 0.8204; 0.0625 0.6618 0.5679; 0.1817 0.6601 0.3197; 0.0629 0.6600 0.0678; 0.1128 0.3912 0.8745; 0.1360 0.3954 0.6240; 0.1172 0.3949 0.3746; 0.1317 0.3978 0.1241; 0.1865 0.1613 0.8172; 0.0672 0.1611 0.5681; 0.1855 0.1613 0.3178; 0.0683 0.1608 0.0706"}}, "notes_on_the_results": {"doubts": ["In r²SCAN and HSE06 the tetragonal cell has distorted with the cell's own period, and only 69% of the Hf and Zr that could have eight bonds keep them. That can halve its permittivity. The other methods are in a less distorted form."]}, "run_times": ["one phase's search with PET-MAD, and its r²SCAN+rVV10 relaxations in our DFT code, 6 runs (96 atoms): 268 to 551 s each on 8 vCPUs (Intel Xeon).", "r²SCAN+rVV10 relaxations and responses to fields and strains, for 3 phases, in our DFT code (96 atoms): 4,055 s on 16 vCPUs (AMD EPYC).", "the phases relaxed again in r²SCAN, in our DFT code, with steps from PET-MAD (96 atoms): 342 s on 8 vCPUs (Intel Xeon).", "r²SCAN relaxations and responses to fields and strains, for 3 phases, in our DFT code (96 atoms): 4,535 s on 16 vCPUs (Intel Xeon).", "the phases relaxed again in PBEsol, in our DFT code, with steps from PET-MAD (96 atoms): 164 s on 8 vCPUs (AMD EPYC).", "PBEsol relaxations and responses to fields and strains, for 3 phases, in our DFT code (96 atoms): 1,962 s on 16 vCPUs (Intel Xeon).", "the phases relaxed again in LDA, in our DFT code, with steps from PET-MAD (96 atoms): 301 s on 8 vCPUs (Intel Xeon).", "LDA relaxations and responses to fields and strains, for 3 phases, in our DFT code (96 atoms): 1,711 s on 16 vCPUs (AMD EPYC).", "HSE06 relaxations and responses to fields and strains, for 3 phases, in our DFT code (96 atoms): 556 s on one H100."]}